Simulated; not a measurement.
{"formula": "YRu4Sb12", "space_group": "Im-3", "property": "plasma frequency and Fermi velocity", "method": {"name": "r²SCAN", "program": "The DFT code and BoltzTraP2 26.3.1", "known_error": "In our tests on 28 metals, its plasma frequencies missed the measured ones by 13% in the median and were mostly too high, most of all in the magnets Fe and FeSn, at 1.7 and 2.6 times the measured."}, "notes": ["BoltzTraP2 interpolated the bands from 213 irreducible k-points. The sums over the Fermi surface are at 300 K, without spin–orbit coupling. The plasma frequency is Drude's, unscreened. All electrons are taken to have one mean free path λ, which isn't calculated. Correlations that make electrons heavier are left out."], "structure": {"cell": {"a": 9.321}, "sites": [["Y", "2a", 0, 0, 0], ["Ru", "8c", 0.25, 0.25, 0.25], ["Sb", "24g", 0, 0.1569, 0.3395]], "relaxed_in": "r²SCAN", "starting_structure": "a calculated one from the Alexandria database"}, "values": {"plasma_frequency_eV": 1.89, "rms_fermi_velocity_1e5_m_per_s": 2.32, "resistivity_times_mean_free_path_1e-16_ohm_m2": 36.6}, "ground_state": {"method": "r²SCAN", "program": "dft", "energy_above_hull_meV_per_atom": 38, "magnetic_order": "none"}, "notes_on_the_results": {"notes": ["On their own k-mesh, these sums have 0.61 states per eV and atom at the Fermi level."]}, "run_times": {"this_property": ["r²SCAN single point with band energies (17 atoms, 5×5×5 k-mesh, bands at 18 k-points): 18 s on 4 vCPUs (AMD EPYC).", "r²SCAN single point with band energies, 6 runs (17 atoms, 5×5×5 k-mesh): from 13 s (bands at 35 k-points) to 48 s (bands at 320 k-points) on 16 vCPUs, summing to 3.3 min.", "BoltzTraP2, band interpolation and Boltzmann transport, 4 runs (17 atoms, 6 bands): from 2 s (18 irreducible k-points) to 3 s (213 irreducible k-points) on 4 vCPUs (AMD EPYC), summing to 9 s.", "Together these used 54 vCPU-minutes."]}}